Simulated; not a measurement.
{"formula": "Ca2GaVO6", "space_group": "P2_1/c", "property": "effective masses", "method": {"name": "r²SCAN without spin–orbit coupling or phonons, as the bare bands' conductivity masses, averaged over each edge's carriers at 300 K", "program": "The DFT code and BoltzTraP2 26.3.1"}, "notes": ["A carrier's mass is the harmonic mean over directions.", "The distance to the next band is the least at one k-point, among the states within 0.1 eV of the edge.", "Coordinates of k are in the reciprocal axes of the conventional cell.", "The remaining notes are on the crystal's structure and ground state.", "In our tests on thirteen oxides of pentavalent V, the gap in r²SCAN was from 13% narrower than the measured one to 30% wider, and more often wider."], "caution": "Some of these results are doubtful; see the notes after them.", "structure": {"cell": {"a": 5.296, "b": 5.364, "c": 9.187, "beta": 125.14}, "sites": [["Ca", "4e", 0.2575, 0.0406, 0.7494], ["Ga", "2a", 0, 0, 0], ["V", "2d", 0.5, 0, 0.5], ["O", "4e", 0.1854, 0.0148, 0.2564], ["O", "4e", 0.2547, 0.7058, 0.0365], ["O", "4e", 0.3333, 0.2181, 0.0378]], "relaxed_in": "r²SCAN", "starting_structure": "a calculated one from the Alexandria database"}, "values": {"electron_mass_mₑ": 3.0, "electron_masses_by_direction_mₑ": {"along b": 2.6, "at 17° from c": 3.1, "at 17° from the normal to the bc plane": 3.4}, "electron_density_of_states_mass_mₑ": 4.4, "effective_density_of_conduction_states_at_300_K_per_cm3": 2.3e+20, "conduction_bottom_at": "Γ", "distance_to_the_next_conduction_band_eV": 0.0, "hole_mass_mₑ": 3.5, "hole_masses_by_direction_mₑ": {"at 7° from c": 3.1, "at 7° from the normal to the bc plane": 3.7, "along b": 3.9}, "hole_density_of_states_mass_mₑ": 8.0, "effective_density_of_valence_states_at_300_K_per_cm3": 5.7e+20, "valence_top_at": "near k = (0.28, 0.25, −0.23)", "distance_to_the_next_valence_band_eV": 0.0}, "ground_state": {"method": "r²SCAN", "program": "dft", "energy_above_hull_meV_per_atom": 65, "magnetic_order": "none"}, "notes_on_the_results": {"on_the_method": {"known_error": "We have no test on bands as narrow as its electrons' and holes', whose masses depend strongly on the functional, and whose real carriers often hop as small polarons."}}, "run_times": {"this_property": ["r²SCAN single point with band energies (20 atoms, 48 k-points, bands at 74 k-points): 10 s on 16 vCPUs (AMD EPYC).", "r²SCAN single point with band energies, 4 runs (20 atoms, 48 k-points): from 17 s to 27 s (both of those: bands at 320 k-points) on 16 vCPUs (AMD EPYC), summing to 87 s.", "r²SCAN single point with band energies, 2 runs (20 atoms, 48 k-points): 10 s (bands at 1 k-point) and 11 s (bands at 9 k-points) on 4 vCPUs (AMD EPYC).", "BoltzTraP2, band interpolation and Boltzmann transport (20 atoms, 15 bands, 590 irreducible k-points): 45 s on 4 vCPUs (AMD EPYC).", "Together these used 30 vCPU-minutes."]}}